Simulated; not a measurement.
{"series": "Capture at the (+2/+1) level of Be_i in wurtzite GaN, alone and with a neighbouring defect", "what_changes": "the neighbour", "about": "These values are gathered from the members' own records, and the series may have further members that aren't given here. A pair of members is compared in the methods that have both. The methods disagree on it if two put it in opposite orders, each by more than any stated margin, and it's otherwise too close to tell if one is within that margin. Signs are counted likewise. A percentage is null where the mean size is within the margin. Agreement between methods doesn't show that they're right.", "quantities": [{"quantity": "the level above the valence band, in eV", "methods_and_checks": ["DFT, in supercells of 120 to 224 sites, with the screened hybrid HSE06, r²SCAN with 1/ε∞ of exact exchange (DD-r²SCAN), the middle-range hybrid HISS and plain r²SCAN. Each has its own band edges and its own curves, along the line between the two charges' minima. A small v is a vacancy. HSE06's levels passed their lab check, missing 55 measured ones, mostly in Si, Ge and GaN, by 0.13 eV on average (10% of the gap), while HISS's and r²SCAN's failed it. HSE06's differences within a host missed by 0.14 eV, nearly their own mean size, its only three in oxides were about 0.4 eV too shallow, and no gate oxide or silicon nitride was checked."], "members": [{"member": "B_Ga–Be_i", "note": "+1 is never the stable charge. It's outside the gap in r²SCAN.", "HSE06": 3.14, "DD-r²SCAN": 3.3, "HISS": 3.59, "r²SCAN": 2.49}, {"member": "Mn_Ga–Be_i", "note": "Its own record has further notes.", "HSE06": 0.77, "DD-r²SCAN": 0.92, "r²SCAN": 0.59}]}, {"quantity": "the mean of the two charges' relaxation energies, in eV", "methods_and_checks": ["DFT, in supercells of 120 to 224 sites, with the screened hybrid HSE06, r²SCAN with 1/ε∞ of exact exchange (DD-r²SCAN), the middle-range hybrid HISS and plain r²SCAN. Each has its own band edges and its own curves, along the line between the two charges' minima. A small v is a vacancy. These missed their lab check: 20 in HSE06, mostly in GaN, were too large by 0.17 eV on average (53% of their mean), as an offset and not a factor, though changes within a host were good to 28%."], "members": [{"member": "B_Ga–Be_i", "note": "+1 is never the stable charge. HSE06's, DD-r²SCAN's, HISS's and r²SCAN's rest on an extended curve.", "HSE06": 1.06, "DD-r²SCAN": 1.21, "HISS": 1.32}, {"member": "Mn_Ga–Be_i", "note": "Its own record has further notes.", "HSE06": 0.67, "DD-r²SCAN": 0.66, "HISS": 0.74, "r²SCAN": 0.59}]}, {"quantity": "the classical barrier to capturing an electron, in eV, where the level is in the gap and the curves give one under 2.5", "methods_and_checks": ["DFT, in supercells of 120 to 224 sites, with the screened hybrid HSE06, r²SCAN with 1/ε∞ of exact exchange (DD-r²SCAN), the middle-range hybrid HISS and plain r²SCAN. Each has its own band edges and its own curves, along the line between the two charges' minima. A small v is a vacancy. These missed their lab check: half of 16 in HSE06 were 0.12 to 2.3 eV where the measured activation energy is under 0.09, so a high one doesn't show that the real capture is slow."], "members": [{"member": "B_Ga–Be_i", "note": "+1 is never the stable charge. HSE06's, DD-r²SCAN's and HISS's rest on an extended curve."}, {"member": "Mn_Ga–Be_i", "note": "Its own record has further notes."}]}, {"quantity": "the classical barrier to capturing a hole, in eV, where the level is in the gap and the curves give one under 2.5", "methods_and_checks": ["DFT, in supercells of 120 to 224 sites, with the screened hybrid HSE06, r²SCAN with 1/ε∞ of exact exchange (DD-r²SCAN), the middle-range hybrid HISS and plain r²SCAN. Each has its own band edges and its own curves, along the line between the two charges' minima. A small v is a vacancy. These missed their lab check: half of 16 in HSE06 were 0.12 to 2.3 eV where the measured activation energy is under 0.09, so a high one doesn't show that the real capture is slow."], "members": [{"member": "B_Ga–Be_i", "note": "+1 is never the stable charge."}, {"member": "Mn_Ga–Be_i", "note": "Its own record has further notes. HSE06's and r²SCAN's rest on an extended curve.", "HSE06": 0.01, "DD-r²SCAN": 0.05, "HISS": 0.01, "r²SCAN": 0.0}]}]}